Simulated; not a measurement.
{"formula": "BPO4", "space_group": "I-4", "property": "Bader charges", "method": {"name": "r²SCAN, with Bader's analysis of the density", "program": "our DFT code", "known_error": "In our tests on over 100 crystals, our DFT code's and VASP's mean charges of an element differed by 0.01 e in the median, and by about 0.3 e at most, in perchlorates, where our DFT code's match a calculation with all the electrons."}, "notes": ["A Bader charge is not an oxidation state: in a salt it's usually smaller, and in an alloy it also counts how the atoms share the space.", "Our own script averages the atoms' charges, and gives any maximum of the density on a bond between two like atoms of a non-metal or metalloid to those atoms.", "The remaining notes are on the crystal's structure and ground state.", "The gap in r²SCAN is typically 20 to 30% too narrow, by our tests."], "values": {"mean_charges_e": {"B": 2.47, "P": 3.93, "O": -1.6}, "mean_basin_volumes_Å3": {"B": 1.1, "P": 2.6, "O": 14.8}}, "structure": {"cell": {"a": 4.352, "c": 6.659}, "sites": [["B", "2a", 0, 0, 0], ["P", "2c", 0, 0.5, 0.25], ["O", "8g", 0.1387, 0.2414, 0.1231]], "relaxed_in": "r²SCAN", "starting_structure": "a measured one from the Crystallography Open Database"}, "ground_state": {"method": "r²SCAN", "program": "our DFT code", "energy_above_hull_meV_per_atom": 0, "magnetic_order": "none"}, "run_times": {"this_property": ["Our DFT code, r²SCAN single point with Bader charges (6 atoms, 576 k-points): 7 s on 4 vCPUs (AMD EPYC)."]}}